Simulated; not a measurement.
{"formula": "C5H9N3S", "space_group": "P-1", "property": "orbital make-up of the electronic states", "method": {"name": "r²SCAN+rVV10, with Löwdin's projections of the states", "program": "our DFT code", "known_error": "In our tests on 61 crystals, our DFT code and VASP agreed within 0.05 eV on a centre and 1 point on a share nine times in ten, but another choice of orbitals often changes a share by 10 to 60% of itself, and typically moves a centre by 0.1 eV, or by 0.3 for an early metal's d and 0.7 for a metal's p."}, "notes": ["Our DFT code projects the states on free atoms' orbitals, made orthogonal by Löwdin's method, and our own script averages over energy, so counts and shares are approximate.", "A shell's centre is the mean energy of the middle 80% of its filled states, over all its element's atoms, and its marks are the means around their 10% and 90% points. Its count includes its share of the bonds, so a formally empty shell has one too.", "Energies are from the valence-band top, and states are counted down to −12 eV. A shell may have gaps between its marks, so its centre is a mean and needn't be a level. Weight in a distant band can pull a mark far out, and the centre too.", "The shares of the highest filled and the lowest empty state are means over any states that are degenerate with them. Those within 0.3 eV can differ, since a flatter band nearby can outweigh that state.", "The rest of the states lies in shells that aren't named, such as most elements' outer s, or in no orbital, as between the atoms.", "The remaining notes are on the crystal's structure and ground state.", "In a crystal of molecules, the gap in r²SCAN+rVV10 was typically 35 to 45% narrower than by G₀W₀ in our tests."], "caution": "Some of these results are doubtful; see the notes after them.", "values": {"filled_shells": {"C 2p": {"electrons_per_atom": 2.7, "centre_eV": -5.26, "lower_mark_eV": -9.1, "upper_mark_eV": -1.8}, "H 1s": {"electrons_per_atom": 0.6, "centre_eV": -6.3, "lower_mark_eV": -10.3, "upper_mark_eV": -3.0}, "N 2p": {"electrons_per_atom": 3.6, "centre_eV": -5.73, "lower_mark_eV": -10.6, "upper_mark_eV": -1.0}, "S 3p": {"electrons_per_atom": 4.5, "centre_eV": -1.43, "lower_mark_eV": -4.8, "upper_mark_eV": -0.2}}, "shares_within_0.3_eV_of_the_valence_band_top_percent": {"S 3p": 35, "C 2p": 31, "N 2p": 30, "H 1s": 3, "the rest": 1}, "shares_within_0.3_eV_of_the_conduction_band_bottom_percent": {"C 2p": 65, "N 2p": 22, "S 3p": 5, "H 1s": 4, "the rest": 4}, "shares_of_the_highest_filled_state_percent": {"C 2p": 35, "S 3p": 30, "N 2p": 30, "H 1s": 3, "the rest": 1}, "shares_of_the_lowest_empty_state_percent": {"C 2p": 64, "N 2p": 20, "S 3p": 6, "H 1s": 5, "the rest": 5}}, "structure": {"cell": {"a": 5.831, "b": 7.729, "c": 8.888, "alpha": 107.53, "beta": 100.43, "gamma": 106.05}, "sites": [["C", "2i", 0.0025, 0.4197, 0.2826], ["C", "2i", 0.0974, 0.2537, 0.8975], ["C", "2i", 0.1442, 0.2251, 0.422], ["C", "2i", 0.1923, 0.3592, 0.3534], ["C", "2i", 0.3321, 0.1551, 0.4953], ["H", "2i", 0.0468, 0.8391, 0.5775], ["H", "2i", 0.1744, 0.9492, 0.0681], ["H", "2i", 0.1903, 0.6536, 0.7225], ["H", "2i", 0.2714, 0.7891, 0.1449], ["H", "2i", 0.2742, -0.0025, 0.4365], ["H", "2i", 0.3172, 0.4893, 0.8661], ["H", "2i", 0.3526, 0.1872, 0.627], ["H", "2i", 0.3796, 0.426, 0.3486], ["H", "2i", 0.5146, 0.2203, 0.4814], ["N", "2i", 0.058, 0.5564, 0.226], ["N", "2i", 0.135, 0.8391, 0.1107], ["N", "2i", 0.1371, 0.3988, 0.8393], ["S", "2i", 0.3434, 0.1954, 0.971]], "relaxed_in": "r²SCAN+rVV10", "starting_structure": "a measured one from the Crystallography Open Database"}, "ground_state": {"method": "r²SCAN+rVV10", "program": "our DFT code", "energy_above_hull_meV_per_atom": 208, "magnetic_order": "none"}, "notes_on_the_results": {"notes": ["What a shell has below the lowest energy that is counted, as in the 2s bands of N, O and F, is left out, so its count can be short. That limit may run through a band here, so the marks and centres of H 1s and N 2p may depend on it.", "The remaining notes are on the crystal's structure and ground state.", "Its volume ends 8% smaller than in the measured structure from which it began. The calculation leaves out thermal and zero-point expansion.", "Another structure of this formula, a measured one (COD 2201354) in space group P2_1/c, made of separate C₅H₉N₃S molecules whose atoms are bonded differently, lies 31 meV per atom below the crystal."]}, "run_times": {"this_property": ["Our DFT code, r²SCAN+rVV10 single point with density of states (36 atoms, 60 k-points, 616-point k-mesh for the density of states): 54 s on 16 vCPUs (AMD EPYC)."]}}